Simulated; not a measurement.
{"formula": "C8H18Cl2Cu2S2", "space_group": "P2_1/c", "property": "relaxed structure and formation energy", "method": {"name": "r²SCAN+rVV10", "program": "dft", "known_error": "On molecular and organic crystals with hydrogen in our tests, none with a Hubbard U, it put 14 formation energies 0.1 eV per atom below their measured enthalpies, and made volumes 5% too small, on average. Its competing phases and elements may have used any of our builds. Put on one zero, their energies agreed within 0.13 meV per atom in nine of ten, but about one magnetic run in fifty ended in another state."}, "notes": ["The hull is built from a list of measured and predicted phases of these elements, in the same method. Most of those were relaxed by a learned potential and then loosely by DFT, which in a few left the potential's cell as it was.", "In our tests the cohesive energies of 22 transition metals missed by 0.4 eV per atom on average, and a compound carries its elements' errors in proportion.", "The formation energy leaves out zero-point energy, which matters with so much hydrogen.", "The groups are judged by their atoms' distances, and leave out bonds to metals.", "A label such as C1 counts that element's sites, in the structure's order.", "Our list of phases has no other structure of this formula, so none was compared.", "r²SCAN binds monovalent Cu in halides too weakly against divalent Cu and the metal, by 0.3 to 0.5 eV for each Cu atom in our tests against measurement. So it makes the real CuCl, CuBr and CuI unstable, and halides with less Cu too stable.", "r²SCAN+rVV10 puts Cu's and Ag's filled d levels too high, so such a compound's gap is typically 0.6 to 1.1 eV too narrow, and can close."], "values": {"formation_energy_eV_per_atom": -0.245, "energy_above_hull_meV_per_atom": 32, "cohesive_energy_eV_per_atom": 4.02, "band_gap_eV": 3.43, "gap_is_direct": false, "least_direct_gap_eV": 3.47, "density_g_per_cm3": 2.09, "volume_Å3_per_atom": 9.33, "magnetic_order": "none", "covalent_groups_of_non_metals_per_formula_unit": {"C8H18S2": 1}, "dimensions_of_bonding": 3, "is_polar": false, "nearest_neighbours_Å": {"C–H": 1.09, "C–S": 1.82, "Cu–S": 2.24, "Cu–Cl": 2.34}, "neighbours": {"Cu": "2 S at 2.24 and 2.26 Å and 2 Cl at 2.34 and 2.42 Å [CuS₂Cl₂, with angles of 90 to 119°]", "C1 and C2": "2 H at 1.09 Å (108 to 109° apart), 1 C at 1.51 to 1.52 Å and 1 S at 1.82 Å (C–C–S 114 to 115°)", "C3": "3 H at 1.09 Å and 1 C at 1.51 Å", "C4": "2 H at 1.09 Å (107° apart) and 2 C at 1.52 and 1.53 Å (C–C–C 110°)", "H1, H2, H3, H4, H5, H6, H7, H8 and H9": "1 C at 1.09 Å", "S": "2 C at 1.82 Å (102° apart) and 2 Cu at 2.24 and 2.26 Å", "Cl": "2 Cu at 2.34 and 2.42 Å (90° apart)"}, "shortest_distances_of_other_pairs_Å": {"Cu–Cu": 3.35}, "lowest_mixture_of_other_formulas": [{"formula": "CH4", "space_group": "I-43m", "share_of_atoms": 0.703, "formation_energy_eV_per_atom": -0.258, "structure_is_from": "the Materials Project"}, {"formula": "C", "share_of_atoms": 0.109}, {"formula": "CuCl2", "space_group": "C2/m", "share_of_atoms": 0.094, "formation_energy_eV_per_atom": -0.804, "structure_is_from": "the Materials Project"}, {"formula": "CuS2", "space_group": "Pnnm", "share_of_atoms": 0.094, "formation_energy_eV_per_atom": -0.214, "structure_is_from": "the Materials Project"}], "energy_above_that_mixture_meV_per_atom": 32}, "measured": ["Measured at 250 K: a = 8.948 Å, b = 6.797 Å, c = 11.657 Å and β = 117.58° (Schlachter et al., Physical Chemistry Chemical Physics, 2019; COD 7233047). The relaxed volume is 4.9% smaller. In the measured cell, the relaxed fractional coordinates put every atom but H within 0.09 Å of its measured place, and every H within 0.22 Å. A measured place of H is often rough, above all where it was found with X-rays, which hardly see H and put it too near the atom that it is bonded to.", "Measured: volume 9.73 Å³/atom (118 K, diffraction).", "Measured: volume 9.77 Å³/atom (184 K, diffraction).", "Measured: volume 9.74 Å³/atom (137 K, diffraction)."], "structure": {"cell": {"a": 8.848, "b": 6.625, "c": 11.463, "beta": 117.24}, "sites": [["Cu", "4e", 0.0118, 0.0306, 0.1492], ["C", "4e", 0.2356, 0.6263, 0.2216], ["C", "4e", 0.2901, 0.6424, 0.9447], ["C", "4e", 0.3483, 0.0376, 0.8104], ["C", "4e", 0.4407, 0.5502, 0.9348], ["H", "4e", 0.1352, 0.5641, 0.1309], ["H", "4e", 0.2285, 0.5298, 0.9784], ["H", "4e", 0.2755, 0.1411, 0.8394], ["H", "4e", 0.3057, 0.7375, 0.1952], ["H", "4e", 0.3279, 0.7297, 0.5122], ["H", "4e", 0.4026, 0.1235, 0.7574], ["H", "4e", 0.3968, 0.0603, 0.3551], ["H", "4e", 0.4528, 0.5247, 0.3983], ["H", "4e", 0.5118, 0.6657, 0.9124], ["S", "4e", 0.1186, 0.7316, 0.7903], ["Cl", "4e", 0.1833, 0.1303, 0.0533]], "relaxed_in": "r²SCAN+rVV10", "before_relaxation": {"source": "a measured one from the Crystallography Open Database", "space_group": "P2_1/c", "cell": {"a": 8.948, "b": 6.797, "c": 11.657, "beta": 117.58}, "sites": [["Cu", "4e", 0.0104, 0.0369, 0.143], ["C", "4e", 0.2322, 0.6351, 0.2223], ["C", "4e", 0.2902, 0.6392, 0.9447], ["C", "4e", 0.3449, 0.0253, 0.8086], ["C", "4e", 0.4378, 0.5428, 0.9348], ["H", "4e", 0.1495, 0.5756, 0.141], ["H", "4e", 0.2435, 0.5443, 0.9829], ["H", "4e", 0.2796, 0.1121, 0.8343], ["H", "4e", 0.3011, 0.7263, 0.2016], ["H", "4e", 0.333, 0.7487, 0.504], ["H", "4e", 0.3918, 0.1, 0.762], ["H", "4e", 0.3958, 0.0621, 0.3698], ["H", "4e", 0.4356, 0.5332, 0.3851], ["H", "4e", 0.495, 0.6406, 0.9071], ["S", "4e", 0.12, 0.7254, 0.792], ["Cl", "4e", 0.183, 0.1354, 0.0518]]}}, "notes_on_the_results": {"notes": ["DFT reaches this structure both by itself and after a learned potential has taken the relaxation's first steps. No distortion of lower symmetry was looked for, except any that an order of spins or orbitals brings, so the crystal may be unstable against one.", "Through its 2 S and 2 Cl, Cu shares an edge with 1 Cu, and corners with 2 Cu (Cu–S–Cu 131°). That count leaves out C.", "The formation energy is relative to fcc Cu, graphite, H₂ molecules, orthorhombic S₈ and Cl₂ molecules.", "The relaxed crystal is itself among the listed phases, and the Materials Project or the COD lists a sample in its space group.", "No moments survive from a start with parallel spins.", "The band gap is indirect, from the zone-boundary point k = (0.5, 0, 0) to a point near k = (0.17, 0, 0.3). At their nearest, the two edges' k-points lie 0.24 Å⁻¹ apart. The least direct gap lies at the zone-boundary point k = (0.5, 0, 0). Here k is in the reciprocal axes of the conventional cell."]}, "run_times": {"relaxation_and_ground_state": ["The learned potential PET-MAD, first guess at the structure, which DFT may not use (64 atoms): 17 s on 4 vCPUs (Intel Xeon).", "r²SCAN+rVV10 single point, 3 runs (64 atoms): from 13 s (18 k-points, spin-polarised) to 20 s (72 k-points) on 16 vCPUs (AMD EPYC), summing to 47 s.", "r²SCAN+rVV10 relaxation, 2 runs (64 atoms): 22 s (12 k-points, 7 steps) and 24 s (18 k-points, 8 steps) on 16 vCPUs (AMD EPYC).", "r²SCAN+rVV10 single point with band energies, 3 runs (64 atoms, 18 k-points): from 20 s (bands at 34 k-points) to 24 s (bands at 10 k-points) on 16 vCPUs (AMD EPYC), summing to 67 s.", "Together these used 44 vCPU-minutes."]}}